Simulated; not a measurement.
{"formula": "LaYNiCu", "space_group": "Amm2", "property": "orbital make-up of the electronic states", "method": {"name": "r²SCAN, with Löwdin's projections of the states", "program": "our DFT code", "known_error": "In our tests on 61 crystals, our DFT code and VASP agreed within 0.05 eV on a centre and 1 point on a share nine times in ten, but another choice of orbitals often changes a share by 10 to 60% of itself, and typically moves a centre by 0.1 eV, or by 0.3 for an early metal's d and 0.7 for a metal's p."}, "notes": ["Our DFT code projects the states on free atoms' orbitals, made orthogonal by Löwdin's method, and our own script averages over energy, so counts and shares are approximate.", "A shell's centre is the mean energy of the middle 80% of its filled states, over all its element's atoms, and its marks are the means around their 10% and 90% points. Its count includes its share of the bonds, so a formally empty shell has one too.", "Energies are from the Fermi level, and states are counted down to −12 eV, or −17 for La 5d and Y 4d. A shell may have gaps between its marks, so its centre is a mean and needn't be a level. Weight in a distant band can pull a mark far out, and the centre too.", "Densities of states are of both spins, and are converged to about 5%, except beside narrow peaks and in dips. Those at the Fermi level are averaged over about 0.1 eV, so beside a steep edge they take in its tail.", "The rest of the states lies in shells that aren't named, such as most elements' outer s, or in no orbital, as between the atoms. Most metals' empty p shells aren't projected on, so their neighbours' counts and shares take in part of that weight.", "The d shells of La and Y are wide enough to take in part of the neighbours' states, so their weight in the filled states and at the Fermi level can be too high.", "The f shell of La is empty in the free atom, so its count is mixed in from other states, and its weight in the filled states and at the Fermi level depends much on the projection."], "structure": {"cell": {"a": 4.382, "b": 3.813, "c": 10.698}, "sites": [["La", "2a", 0, 0, 0], ["Y", "2b", 0.5, 0, 0.272], ["Ni", "2b", 0.5, 0, 0.5732], ["Cu", "2a", 0, 0, 0.7105]], "relaxed_in": "r²SCAN", "starting_structure": "a calculated one from the Alexandria database"}, "values": {"filled_shells": {"La 5d": {"electrons_per_atom": 2.5, "centre_eV": -1.93, "lower_mark_eV": -3.9, "upper_mark_eV": -0.2}, "La 4f": {"electrons_per_atom": 0.2, "centre_eV": -1.47, "lower_mark_eV": -3.4, "upper_mark_eV": -0.1}, "Y 4d": {"electrons_per_atom": 2.0, "centre_eV": -1.81, "lower_mark_eV": -4.0, "upper_mark_eV": -0.2}, "Ni 3d": {"electrons_per_atom": 8.9, "centre_eV": -1.75, "lower_mark_eV": -2.5, "upper_mark_eV": -1.2}, "Cu 3d": {"electrons_per_atom": 9.7, "centre_eV": -3.38, "lower_mark_eV": -3.7, "upper_mark_eV": -2.6}}, "states_at_the_fermi_level_per_eV_per_atom": 0.88, "mean_states_per_eV_per_atom_in_ranges_from_the_fermi_level": {"−1.5 to 0 eV": 0.81, "−0.3 to 0 eV": 0.8, "0 to 0.3 eV": 0.75, "0 to 1.5 eV": 1.0}, "shares_at_the_fermi_level_percent": {"Y 4d": 33, "La 5d": 31, "Ni 3d": 8, "La 4f": 4, "Cu 3d": 3, "the rest": 21}, "states_at_the_fermi_level_per_eV_per_atom_of_its_element": {"La 5d": 1.09, "La 4f": 0.13, "Y 4d": 1.17, "Ni 3d": 0.29, "Cu 3d": 0.089}}, "ground_state": {"method": "r²SCAN", "program": "our DFT code", "energy_above_hull_meV_per_atom": 24, "magnetic_order": "none"}, "notes_on_the_results": {"notes": ["Within 1.5 eV of the Fermi level the density of states, per eV and atom and averaged over about 0.1 eV, is highest (2.31) at the lower end of that range. Within 1.5 eV of the Fermi level it is lowest (0.34) at −1.10 eV."]}, "run_times": {"this_property": ["Our DFT code, r²SCAN single point with density of states (4 atoms, 800 k-points, 4,860-point k-mesh for the density of states): 32 s on 16 vCPUs (AMD EPYC)."]}}